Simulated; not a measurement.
{"material": "amorphous As₄₁Te₅₉", "family": "infrared chalcogenide glasses", "design": {"base": "As", "second": "Te", "second_percent": 59, "third": null, "third_percent": 0, "fourth": null, "fourth_percent": 0}, "nominal_atomic_percent": {"As": 41.0, "Te": 59.0}, "method": "One cell of this glass. A learned potential (a NEP) made a melt of about 100 atoms at 1400 K. The DFT code then cooled it on r²SCAN+rVV10's own forces, from 1200 to 300 K at 14 K/ps under 0.3 GPa, at Γ, with large-core PAW datasets, a cutoff of 300 eV, a smearing of 0.15 eV, steps of 12 fs and a loose convergence of the electrons. It then relaxed the atoms and the volume at 0 K, with its usual datasets. One cell's values scatter about the glass's. The load was chosen to bring six trial glasses near their measured densities when a learned potential cooled them. So fast a quench leaves more disorder than a real glass has, and the composition may really crystallise or unmix. The DFT code calculated the cells in r²SCAN+rVV10 at Γ, without spin. A cell counts as relaxed if no force is over 0.15 eV/Å. A learned potential proposes how the ions follow a strain or a field, and directions in which it slides are pinned. That can leave one cell's modulus a fifth too high. The moduli are Voigt's averages, an upper bound. Neighbours are counted within 0.4 Å of the sum of their covalent radii but not across four-membered rings, and their means are over the atoms. The mean bond length averages each kind of bond's median. The formation energy is from the elements' crystals, in the same build and at the same cutoff but on their own k-meshes, with no correction. The electrons' responses are plain r²SCAN's. ε∞ and the Born charges are by perturbation theory, on a shifted 2×2×2 mesh. The spectrum is the DFT code's, of independent electrons on a 2×2×2 mesh, with the empty bands raised by HSE06's shift. Tauc's line is fitted where α is 100,000 to 400,000 per cm. The index is at 1550 nm, from that spectrum alone. The index leaves out the defects' absorption, below the Tauc gap or under 0.25 eV in r²SCAN. From that cut up to the foot of the range of Tauc's fit, or to 0.2 eV above the cut if that is higher, ε₂ is capped by a curve of Tauc's form, (1 − cut/E)², which is scaled to meet the spectrum there, so that ε₂ falls to zero with no step. That shape is a choice. The cut, and the share of ε₂ that the cap keeps, are the whole glass's. A nearly gapless cell's index can be a fifth from the others'. In plain r²SCAN this cell's gap is 0.61 eV at Γ, but 0.49 eV on the spectrum's mesh, so a gap at Γ overstates its band gap.", "check_against_measurements": "None of these values has been checked against measurements.", "atoms_in_the_cell": {"As": 42, "Te": 60}, "density_g_per_cm3": 5.187, "youngs_modulus_gpa": null, "mean_coordination": 2.49, "mean_bond_length_angstrom": 2.638, "formation_energy_ev_per_atom": 0.117, "static_dielectric_constant": 19.713, "refractive_index": 3.909, "tauc_gap_ev": 0.808, "bulk_modulus_gpa": null, "shear_modulus_gpa": null, "electronic_dielectric_constant": 13.734, "hse06_gap_between_levels_at_gamma_ev": 0.933, "failures": [], "structure_relaxed_by_dft": {"cubic_cell_side_angstrom": 15.123, "positions_angstrom": {"As": [[3.626, 3.994, 2.348], [12.206, 4.359, 7.327], [14.565, 4.734, 10.337], [5.581, 15.087, 2.892], [7.797, 0.906, 8.729], [14.673, 4.579, 7.792], [1.823, 3.933, 10.717], [11.245, 8.053, 6.0], [13.97, 2.336, 10.278], [2.036, 0.971, 4.679], [9.111, 10.417, 11.978], [2.749, 8.161, 3.944], [6.27, 14.152, 9.3], [3.668, 14.263, 4.222], [11.005, 9.756, 0.226], [7.733, 12.227, 8.711], [1.221, 1.795, 9.597], [0.682, 12.847, 0.015], [10.039, 5.66, 1.501], [2.381, 14.113, 1.321], [11.218, 1.058, 14.007], [7.754, 9.063, 10.459], [2.541, 2.957, 6.138], [0.45, 2.326, 7.34], [1.619, 2.586, 2.855], [9.586, 12.258, 10.366], [8.137, 6.057, 15.058], [6.128, 10.847, 9.996], [7.076, 7.285, 6.143], [2.111, 5.415, 0.959], [13.036, 11.834, 8.241], [9.012, 14.026, 11.997], [4.837, 13.993, 6.428], [2.928, 12.718, 9.806], [11.944, 13.198, 1.2], [8.036, 3.623, 14.52], [11.859, 1.944, 6.988], [4.529, 2.441, 0.582], [1.15, 1.109, 0.931], [9.661, 2.146, 5.806], [7.63, 11.405, 13.766], [2.439, 2.404, 14.394]], "Te": [[9.191, 5.722, 5.762], [3.898, 11.045, 1.962], [12.095, 12.117, 13.929], [5.316, 10.236, 13.352], [14.89, 5.878, 5.154], [12.29, 14.397, 12.354], [0.458, 8.81, 12.398], [6.422, 14.198, 11.874], [1.896, 7.665, 6.337], [13.986, 11.381, 10.679], [6.374, 7.885, 12.326], [11.56, 8.476, 13.102], [13.781, 4.122, 1.021], [14.978, 10.207, 7.302], [2.631, 5.558, 8.883], [11.987, 12.069, 5.034], [12.2, 8.125, 8.496], [2.402, 10.159, 9.651], [8.41, 9.648, 0.457], [7.28, 13.155, 3.536], [6.145, 6.69, 2.343], [5.256, 4.695, 8.262], [7.674, 3.166, 2.533], [14.862, 4.522, 13.538], [14.269, 12.242, 2.087], [14.249, 13.733, 5.079], [8.8, 14.907, 6.605], [2.542, 7.061, 12.643], [11.363, 4.199, 9.819], [2.181, 10.688, 4.084], [12.453, 4.539, 3.968], [5.557, 3.745, 13.717], [3.753, 7.251, 0.073], [2.389, 13.528, 7.333], [11.433, 4.621, 14.705], [10.164, 6.737, 9.693], [4.355, 2.117, 7.822], [0.751, 13.323, 11.2], [2.009, 10.563, 15.109], [14.09, 14.183, 7.9], [5.351, 5.772, 4.861], [13.918, 7.924, 14.474], [9.438, 9.927, 6.192], [9.547, 1.065, 10.657], [8.96, 5.234, 12.624], [14.282, 1.872, 12.874], [13.391, 9.662, 5.006], [5.825, 11.736, 5.454], [12.925, 0.468, 0.796], [11.455, 7.872, 2.012], [2.998, 0.441, 12.778], [0.672, 7.022, 2.581], [6.049, 2.001, 4.449], [4.295, 14.02, 14.661], [7.799, 8.694, 4.08], [12.961, 1.887, 4.582], [8.342, 3.686, 7.522], [4.694, 9.615, 8.162], [9.676, 1.283, 2.34], [9.089, 14.975, 15.121]]}}, "notes_on_the_results": {"why_null": "Values of youngs_modulus_gpa, bulk_modulus_gpa and shear_modulus_gpa that aren't known to be sound are left out."}, "run_times": ["melt and quench on a learned NEP in LAMMPS, and an anneal on PET-MAD-S 1.6, of which only 4 hot melts are used here, 6 runs (98 to 102 atoms): 855 to 1,251 s each on 4 vCPUs (AMD EPYC, Intel Xeon).", "r²SCAN+rVV10 dynamics in the DFT code, for one of a quench's four stages, 16 runs (98 to 102 atoms): 151 to 280 s each on one H100.", "r²SCAN+rVV10 relaxation, 4 runs (98 to 102 atoms): 379 to 721 s each on 8 vCPUs (Intel Xeon).", "r²SCAN optical spectrum and HSE06 levels in the DFT code, 4 runs (98 to 102 atoms): 221 to 504 s each on 16 vCPUs (AMD EPYC, Intel Xeon).", "r²SCAN+rVV10 elastic constants in the DFT code, with the ions' moves proposed by the learned potential PET-MAD-S 1.6, 4 runs (98 to 102 atoms): 190 to 424 s each on 16 vCPUs (AMD EPYC, Intel Xeon).", "r²SCAN response to a field in the DFT code, 4 runs (98 to 102 atoms): 23 to 33 s each on one H100.", "r²SCAN+rVV10 force constants in the DFT code, along moves proposed by the learned potential PET-MAD-S 1.6, 4 runs (98 to 102 atoms): 171 to 364 s each on 16 vCPUs (AMD EPYC, Intel Xeon)."]}